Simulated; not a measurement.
{"formula": "RbNaLiAs", "space_group": "R3m", "property": "electric field gradients and quadrupole couplings", "method": {"name": "r²SCAN+rVV10", "program": "dft", "known_error": "In our tests on 74 crystals, 83 quadrupole couplings of various elements lay typically 10% from the measured ones, and within 25% four times in five, though small ones can be far off."}, "notes": ["The gradients are for atoms at rest. Vzz is the tensor's principal value of largest size. A coupling is the size of eQVzz/h, for the isotope's tabulated quadrupole moment Q (Stone, IAEA, INDC(NDS)-0833, 2021)."], "caution": "The crystal's structure or ground state is in some doubt; see the notes after the results.", "values": {"sites": {"Rb": {"Vzz_1e21_V_per_m2": -5.02, "asymmetry": 0.0, "isotope": "87Rb", "quadrupole_coupling_size_MHz": 16.2, "highest_NQR_line_MHz": 8.11}, "Na": {"Vzz_1e21_V_per_m2": 2.29, "asymmetry": 0.0, "isotope": "23Na", "quadrupole_coupling_size_MHz": 5.77, "highest_NQR_line_MHz": 2.88}, "Li": {"Vzz_1e21_V_per_m2": 0.27, "asymmetry": 0.0, "isotope": "7Li", "quadrupole_coupling_size_MHz": 0.262, "highest_NQR_line_MHz": 0.131}, "As": {"Vzz_1e21_V_per_m2": 7.6, "asymmetry": 0.0, "Vzz_axis": "along c", "isotope": "75As", "quadrupole_coupling_size_MHz": 57.1, "highest_NQR_line_MHz": 28.6}}}, "structure": {"cell": {"a": 4.733, "c": 18.502}, "sites": [["Rb", "3a", 0, 0, 0], ["Na", "3a", 0, 0, 0.1822], ["Li", "3a", 0, 0, 0.4634], ["As", "3a", 0, 0, 0.7971]], "relaxed_in": "r²SCAN+rVV10", "starting_structure": "a calculated one from the Alexandria database"}, "ground_state": {"method": "r²SCAN+rVV10", "program": "dft", "energy_above_hull_meV_per_atom": 56, "magnetic_order": "none"}, "notes_on_the_results": {"notes": ["By Löwdin's projections, As's p orbital along the axis of Vzz holds 1.57 electrons, and the two across it 1.62 each on average. These counts move charge from anions to cations, so they compare only between sites with like neighbours, and to about 0.03 electron. In our tests an imbalance of under 0.2 electron followed the gradient poorly.", "The remaining notes are on the crystal's structure and ground state.", "In r²SCAN+rVV10, a gap as narrow as this crystal's is often half the real one, or less."]}, "run_times": {"this_property": ["r²SCAN+rVV10 single point with electric field gradients (4 atoms, 320 k-points): 16 s on 4 vCPUs (Intel Xeon).", "r²SCAN+rVV10 single point (4 atoms, 320 k-points): 22 s on 4 vCPUs (Intel Xeon).", "Together these used 2.5 vCPU-minutes."]}}